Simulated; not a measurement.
{"formula": "CaAlSi2", "space_group": "Pnma", "property": "plasma frequency and Fermi velocity", "method": {"name": "r²SCAN", "program": "The DFT code and BoltzTraP2 26.3.1", "known_error": "In our tests on 28 metals, its plasma frequencies missed the measured ones by 13% in the median and were mostly too high, most of all in the magnets Fe and FeSn, at 1.7 and 2.6 times the measured."}, "notes": ["BoltzTraP2 interpolated the bands from 2835 irreducible k-points. The sums over the Fermi surface are at 300 K, without spin–orbit coupling. The plasma frequency is Drude's, unscreened. All electrons are taken to have one mean free path λ, which isn't calculated. Correlations that make electrons heavier are left out."], "caution": "The crystal's structure or ground state is in some doubt; see the notes after the results.", "values": {"plasma_frequency_eV": 3.72, "rms_fermi_velocity_1e5_m_per_s": 5.33, "resistivity_times_mean_free_path_1e-16_ohm_m2": 21.3, "lowest_plasma_frequency_eV": 2.62, "highest_plasma_frequency_eV": 5.1, "resistivity_times_mean_free_path_along_best_axis_1e-16_ohm_m2": 13.4, "resistivity_times_mean_free_path_along_worst_axis_1e-16_ohm_m2": 32.0}, "structure": {"cell": {"a": 13.557, "b": 4.266, "c": 10.843}, "sites": [["Ca", "4c", 0.0584, 0.25, 0.2437], ["Ca", "4c", 0.3032, 0.25, 0.4692], ["Al", "4c", 0.059, 0.25, 0.5545], ["Al", "4c", 0.3118, 0.25, 0.1772], ["Si", "4c", 0.0295, 0.25, 0.9694], ["Si", "4c", 0.1052, 0.25, 0.7769], ["Si", "4c", 0.2809, 0.25, 0.751], ["Si", "4c", 0.3712, 0.25, 0.9553]], "relaxed_in": "r²SCAN", "starting_structure": "a calculated one from the Alexandria database"}, "ground_state": {"method": "r²SCAN", "program": "dft", "energy_above_hull_meV_per_atom": 123, "magnetic_order": "none"}, "notes_on_the_results": {"notes": ["The plasma frequency is 5.10 eV along b, 2.94 along c and 2.62 along a, with a root mean square of 3.72. On their own k-mesh, these sums have 0.37 states per eV and atom at the Fermi level.", "The resistivity times λ is 13.4 × 10⁻¹⁶ Ω m² along b, 28.9 along c and 32.0 along a, with a harmonic mean of 21.3.", "The remaining notes are on the crystal's structure and ground state.", "Another structure of this formula, one from Alexandria in space group P-3m1, lies 98 meV per atom below the crystal."]}, "run_times": {"this_property": ["r²SCAN single point with band energies, 13 runs (32 atoms, 84 k-points): from 36 s (bands at 36 k-points) to 5.8 min (bands at 1,092 k-points) on 16 vCPUs (Intel Xeon), summing to 23 min.", "BoltzTraP2, band interpolation and Boltzmann transport, 6 runs (32 atoms, 12 bands): from 2 s (69 irreducible k-points) to 70 s (2,835 irreducible k-points) on 4 vCPUs (AMD EPYC), summing to 91 s.", "Together these used 6.4 vCPU-hours."]}}